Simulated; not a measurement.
{"formula": "NiZrTe2", "space_group": "Cmce", "property": "Bader charges", "method": {"name": "r²SCAN+rVV10, with Bader's analysis of the density", "program": "our DFT code", "known_error": "In our tests on over 100 crystals, our DFT code's and VASP's mean charges of an element differed by 0.01 e in the median, and by about 0.3 e at most, in perchlorates, where our DFT code's match a calculation with all the electrons."}, "notes": ["Sites are numbered by element in the order of the structure's list, and are given only where an element's atoms differ by 0.05 e or more.", "A Bader charge is not an oxidation state: in a salt it's usually smaller, and in an alloy it also counts how the atoms share the space.", "Our own script averages the atoms' charges, and gives any maximum of the density on a bond between two like atoms of a non-metal or metalloid to those atoms.", "Electrons between the atoms, as in an electride, count as an atom's unless the density has a maximum there.", "The values leave out spin–orbit coupling."], "structure": {"cell": {"a": 8.033, "b": 14.698, "c": 6.698}, "sites": [["Ni", "8f", 0, 0.0607, 0.1438], ["Zr", "8d", 0.2892, 0, 0], ["Te", "8e", 0.25, 0.1601, 0.25], ["Te", "8f", 0, 0.1084, 0.7656]], "relaxed_in": "r²SCAN+rVV10", "starting_structure": "a calculated one from the Alexandria database"}, "values": {"mean_charges_e": {"Ni": -0.32, "Zr": 1.58, "Te": -0.63}, "charges_of_unlike_sites_e": {"Te1": -0.58, "Te2": -0.67}, "mean_basin_volumes_Å3": {"Ni": 13.6, "Zr": 14.5, "Te": 35.4}}, "ground_state": {"method": "r²SCAN+rVV10", "program": "our DFT code", "energy_above_hull_meV_per_atom": 14, "magnetic_order": "none"}, "run_times": {"this_property": ["Our DFT code, r²SCAN+rVV10 single point with Bader charges (16 atoms, 240 k-points): 28 s on 16 vCPUs (AMD EPYC)."]}}